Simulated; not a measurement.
{"formula": "SrCu2O3", "space_group": "Cmmm", "property": "Raman spectrum", "method": {"name": "harmonic modes at Γ, from force constants by displacements in r²SCAN", "program": "The DFT code, with our own scripts for the modes and their symmetries", "known_error": "In our tests on 11 magnets with a gap, ten of them with a U, half of 62 measured Raman lines were met within 1.2%, and nine in ten within 3.8%."}, "notes": ["Only a few kinds of bond are examined in naming a mode's motion, so it may also stretch others.", "The magnetic order has less symmetry than the atoms, and the modes are averaged over its domains, so any splitting that it causes is left out.", "Scattering by magnons is left out.", "The remaining notes are on the crystal's structure and ground state.", "The measured crystal that matches it was made under high pressure, and may be only metastable at normal pressure.", "r²SCAN can choose the wrong magnetic order, or give one to a crystal that really has none."], "caution": "The crystal's structure or ground state is in some doubt; see the notes after the results.", "values": {"lines_allowed_by_symmetry": 6, "strongest_line_cm-1": null, "strongest_line_percent_of_area": null, "strongest_line_efficiency_1e-9_per_cm_per_sr": null, "total_efficiency_1e-9_per_cm_per_sr": null, "lines": [{"frequency_cm-1": 135, "symmetry": "B3g", "kinetic_energy_and_motion": "Cu 94%"}, {"frequency_cm-1": 209, "symmetry": "B3g", "kinetic_energy_and_motion": "O 94%"}, {"frequency_cm-1": 225, "symmetry": "B1g", "kinetic_energy_and_motion": "Cu 91%"}, {"frequency_cm-1": 309, "symmetry": "Ag", "kinetic_energy_and_motion": "Cu 92%"}, {"frequency_cm-1": 542, "symmetry": "Ag", "kinetic_energy_and_motion": "O 92%; stretches Cu–O"}, {"frequency_cm-1": 550, "symmetry": "B1g", "kinetic_energy_and_motion": "O 91%; stretches Cu–O"}], "optical_modes_by_where_symmetry_allows_them": {"Raman": "2Ag + 2B1g + 2B3g", "infrared": "3B1u + 3B2u + 3B3u"}}, "structure": {"cell": {"a": 3.92, "b": 11.526, "c": 3.504}, "sites": [["Sr", "2a", 0, 0, 0], ["Cu", "4j", 0, 0.3347, 0.5], ["O", "2c", 0.5, 0, 0.5], ["O", "4j", 0, 0.1703, 0.5]], "relaxed_in": "r²SCAN", "starting_structure": "a measured one from the Crystallography Open Database"}, "ground_state": {"method": "r²SCAN", "program": "dft", "energy_above_hull_meV_per_atom": 8, "magnetic_order": "antiferromagnetic"}, "notes_on_the_results": {"notes": ["The lines' areas aren't calculated. The DFT code gives a magnet's only in a GGA, and in PBEsol without a U this one has no gap, or almost none.", "A separate calculation of its harmonic spectrum, by frozen waves, found no imaginary mode at its own wavevectors.", "The remaining notes are on the crystal's structure and ground state.", "Without a U, the gap in r²SCAN of a compound with moments on an open d shell can be several times too narrow."]}, "run_times": {"this_property": ["r²SCAN finite-difference Γ-point phonons with their ground state (12 atoms, 147 k-points, spin-polarised): 93 s on 16 vCPUs (AMD EPYC).", "PBEsol single point (12 atoms, 60 k-points, spin-polarised): 8 s on 4 vCPUs (AMD EPYC).", "Together these used 25 vCPU-minutes."]}}